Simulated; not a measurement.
{"formula": "Li3Sc3HfSe8", "space_group": "R-3m", "property": "electric field gradients and quadrupole couplings", "method": {"name": "r²SCAN", "program": "dft", "known_error": "In our tests on 74 crystals, 83 quadrupole couplings of various elements lay typically 10% from the measured ones, and within 25% four times in five, though small ones can be far off."}, "notes": ["The gradients are for atoms at rest. Vzz is the tensor's principal value of largest size. A coupling is the size of eQVzz/h, for the isotope's tabulated quadrupole moment Q (Stone, IAEA, INDC(NDS)-0833, 2021). A site's number counts its element's sites in the structure's order.", "Spin–orbit coupling is left out, which can move the gradients at and beside Hf. In our tests it moved some heavy elements' by next to nothing, and Bi's in Bi₂Se₃ by over half.", "The remaining notes are on the crystal's structure and ground state.", "The gap in r²SCAN is typically 20 to 30% too narrow, by our tests.", "With spin–orbit coupling a gap in r²SCAN is usually too narrow, so it needn't be nearer the real one than the gap without."], "caution": "Some of these results are doubtful; see the notes after them.", "structure": {"cell": {"a": 7.69, "c": 19.313}, "sites": [["Li", "9d", 0.5, 0, 0.5], ["Sc", "9e", 0.5, 0, 0], ["Hf", "3a", 0, 0, 0], ["Se", "6c", 0, 0, 0.2531], ["Se", "18h", 0.165, 0.835, 0.0795]], "relaxed_in": "r²SCAN", "starting_structure": "a calculated one from the Alexandria database"}, "values": {"sites": {"Li": {"Vzz_1e21_V_per_m2": 0.008, "asymmetry": 0.92, "isotope": "7Li", "quadrupole_coupling_size_MHz": 0.008, "highest_NQR_line_MHz": 0.0045}, "Sc": {"Vzz_1e21_V_per_m2": -0.26, "asymmetry": 0.4, "Vzz_axis": "along c", "isotope": "45Sc", "quadrupole_coupling_size_MHz": 1.39, "highest_NQR_line_MHz": 0.294}, "Hf": {"Vzz_1e21_V_per_m2": -1.52, "asymmetry": 0.0, "isotope": "177Hf", "quadrupole_coupling_size_MHz": 124, "highest_NQR_line_MHz": 26.5}, "Se1": {"Vzz_1e21_V_per_m2": 0.05, "asymmetry": 0.0}, "Se2": {"Vzz_1e21_V_per_m2": -1.22, "asymmetry": 0.46}}}, "ground_state": {"method": "r²SCAN", "program": "dft", "energy_above_hull_meV_per_atom": 1, "magnetic_order": "none"}, "notes_on_the_results": {"notes": ["Where the asymmetry is near 1, Vzz's sign and axis say little."]}, "run_times": {"this_property": ["r²SCAN single point with electric field gradients (15 atoms, 5×5×5 k-mesh): 21 s on 4 vCPUs (Intel Xeon)."]}}